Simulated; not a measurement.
{"formula": "TaTe2Br6", "space_group": "P-1", "property": "orbital make-up of the electronic states", "method": {"name": "r²SCAN+rVV10, with Löwdin's projections of the states", "program": "our DFT code", "known_error": "In our tests on 61 crystals, our DFT code and VASP agreed within 0.05 eV on a centre and 1 point on a share nine times in ten, but another choice of orbitals often changes a share by 10 to 60% of itself, and typically moves a centre by 0.1 eV, or by 0.3 for an early metal's d and 0.7 for a metal's p."}, "notes": ["Our DFT code projects the states on free atoms' orbitals, made orthogonal by Löwdin's method, and our own script averages over energy, so counts and shares are approximate.", "A shell's centre is the mean energy of the middle 80% of its filled states, over all its element's atoms, and its marks are the means around their 10% and 90% points. Its count includes its share of the bonds, so a formally empty shell has one too.", "Energies are from the valence-band top, and states are counted down to −17 eV. A shell may have gaps between its marks, so its centre is a mean and needn't be a level. Weight in a distant band can pull a mark far out, and the centre too.", "The shares of the highest filled and the lowest empty state are means over any states that are degenerate with them. Those within 0.3 eV can differ, since a flatter band nearby can outweigh that state.", "The rest of the states lies in shells that aren't named, such as most elements' outer s, or in no orbital, as between the atoms. Most metals' empty p shells aren't projected on, so their neighbours' counts and shares take in part of that weight.", "These states are calculated without spin–orbit coupling, which would split Br 4p, Ta 5d and Te 5p."], "caution": "The crystal's structure or ground state is in some doubt; see the notes after the results.", "values": {"filled_shells": {"Ta 5d": {"electrons_per_atom": 3.4, "centre_eV": null, "lower_mark_eV": null, "upper_mark_eV": -2.0}, "Te 5s": {"electrons_per_atom": 1.9, "centre_eV": -10.71, "lower_mark_eV": -13.3, "upper_mark_eV": -6.1}, "Te 5p": {"electrons_per_atom": 3.7, "centre_eV": -2.47, "lower_mark_eV": null, "upper_mark_eV": -0.4}, "Br 4p": {"electrons_per_atom": 5.3, "centre_eV": -2.0, "lower_mark_eV": -3.9, "upper_mark_eV": -0.6}}, "shares_within_0.3_eV_of_the_valence_band_top_percent": {"Te 5p": 52, "Br 4p": 45, "Ta 5d": 1, "the rest": 1}, "shares_within_0.3_eV_of_the_conduction_band_bottom_percent": {"Te 5p": 88, "Br 4p": 8, "Ta 5d": 3, "the rest": 1}, "shares_of_the_highest_filled_state_percent": {"Br 4p": 49, "Te 5p": 49, "the rest": 1}, "shares_of_the_lowest_empty_state_percent": {"Te 5p": 88, "Br 4p": 9, "Ta 5d": 1, "the rest": 2}}, "structure": {"cell": {"a": 6.737, "b": 7.038, "c": 12.539, "alpha": 85.46, "beta": 82.26, "gamma": 85.58}, "sites": [["Ta", "2i", 0.2065, 0.1753, 0.1816], ["Te", "2i", 0.2543, 0.6547, 0.53], ["Te", "2i", 0.4308, 0.3457, 0.6297], ["Br", "2i", 0.0369, 0.4925, 0.2558], ["Br", "2i", 0.0925, 0.2531, 0.0061], ["Br", "2i", 0.1155, 0.9776, 0.7466], ["Br", "2i", 0.3032, 0.0936, 0.3781], ["Br", "2i", 0.3789, 0.8698, 0.1302], ["Br", "2i", 0.4856, 0.6483, 0.8634]], "relaxed_in": "r²SCAN+rVV10", "starting_structure": "a measured one from the Crystallography Open Database"}, "ground_state": {"method": "r²SCAN+rVV10", "program": "our DFT code", "energy_above_hull_meV_per_atom": 11, "magnetic_order": "none"}, "notes_on_the_results": {"notes": ["Part of Ta 5d lies far down, among the s bands, which pull its lower mark down to −10.0 eV, and can pull its centre too, which comes out at −3.49 eV, so neither is given as a value.", "Part of Te 5p lies far down, among the s bands, which pull its lower mark down to −6.4 eV, so that isn't given as a value.", "The remaining notes are on the crystal's structure and ground state.", "In our tests on crystals of molecules, so narrow a gap in r²SCAN+rVV10 was typically 25 to 40% narrower than HSE06's."]}, "run_times": {"this_property": ["Our DFT code, r²SCAN+rVV10 single point with density of states (18 atoms, 60 k-points, 360-point k-mesh for the density of states): 1.7 min on 16 vCPUs (Intel Xeon)."]}}